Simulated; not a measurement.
{"formula": "CaLaGa", "space_group": "P6_3/mmc", "property": "electric field gradients and quadrupole couplings", "method": {"name": "r²SCAN", "program": "dft", "known_error": "In our tests on 74 crystals, 83 quadrupole couplings of various elements lay typically 10% from the measured ones, and within 25% four times in five, though small ones can be far off."}, "notes": ["The gradients are for atoms at rest. Vzz is the tensor's principal value of largest size. A coupling is the size of eQVzz/h, for the isotope's tabulated quadrupole moment Q (Stone, IAEA, INDC(NDS)-0833, 2021)."], "caution": "Some of these results are doubtful; see the notes after them.", "values": {"sites": {"Ca": {"Vzz_1e21_V_per_m2": -0.12, "asymmetry": 0.0, "isotope": "43Ca", "quadrupole_coupling_size_MHz": 0.115, "highest_NQR_line_MHz": 0.025}, "La": {"Vzz_1e21_V_per_m2": -5.55, "asymmetry": 0.0, "isotope": "139La", "quadrupole_coupling_size_MHz": 27.7, "highest_NQR_line_MHz": 5.93}, "Ga": {"Vzz_1e21_V_per_m2": -0.04}}}, "structure": {"cell": {"a": 5.364, "c": 6.94}, "sites": [["Ca", "2a", 0, 0, 0], ["La", "2c", "1/3", "2/3", 0.25], ["Ga", "2d", "1/3", "2/3", 0.75]], "relaxed_in": "r²SCAN", "starting_structure": "a calculated one from the Alexandria database"}, "ground_state": {"method": "r²SCAN", "program": "dft", "energy_above_hull_meV_per_atom": 0, "magnetic_order": "none"}, "notes_on_the_results": {"notes": ["At Ga, a coarser mesh of k-points changes the gradient by 23%.", "By Löwdin's projections, Ga's p orbital along the axis of Vzz holds 0.88 electrons, and the two across it 0.87 each on average. These counts move charge from anions to cations, so they compare only between sites with like neighbours, and to about 0.03 electron. In our tests an imbalance of under 0.2 electron followed the gradient poorly.", "At Ca and La, a coarser mesh of k-points may change the gradient by up to a quarter, or by 0.04 × 10²¹ V/m² where it is small.", "At Ga the asymmetry comes out as 0.00, with Vzz along c, and 69Ga's coupling and highest NQR line as 0.153 and 0.076 MHz. Only Vzz is given as a value, and it shows only that the gradient is near zero, since in a metal so small a one may be mostly the k-mesh's noise.", "The remaining notes are on the crystal's structure and ground state.", "The ground state's bands, in r²SCAN, touch or overlap only slightly, and that functional can close a real gap."]}, "run_times": {"this_property": ["r²SCAN single point with electric field gradients (6 atoms, 2,700 k-points): 9 s on 16 vCPUs (Intel Xeon).", "r²SCAN single point with electric field gradients (6 atoms, 1,296 k-points): 25 s on 4 vCPUs (AMD EPYC).", "r²SCAN single point (6 atoms, 567 k-points): 16 s on 4 vCPUs (AMD EPYC).", "Together these used 5.1 vCPU-minutes."]}}